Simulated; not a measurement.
{"formula": "LaAg3P2S8", "space_group": "C2/c", "property": "point defect", "of": {"defect": "F on S's site", "site": ["S", "8f", 0.1391, 0.2494, 0.3094]}, "method": {"name": "r²SCAN supercell at one k-point, searched from several starting structures in PBEsol, corrected for its size, and set against HSE06's band edges", "program": "VASP 6.6.1, with our DFT code for the band edges and the permittivity, and pydefect 0.10.1 for the correction"}, "notes": ["The remaining notes are on the crystal's structure and ground state.", "r²SCAN puts Cu's and Ag's filled d levels too high, so such a compound's gap is typically 0.6 to 1.1 eV too narrow, and can close."], "caution": "Some of these results are doubtful; see the notes after them.", "structure": {"cell": {"a": 16.995, "b": 9.477, "c": 9.63, "beta": 123.26}, "sites": [["Ag", "4e", 0, 0.0688, 0.25], ["Ag", "8f", 0.1488, 0.1105, 0.7663], ["La", "4e", 0, 0.4631, 0.25], ["P", "8f", 0.1003, 0.2504, 0.0679], ["S", "8f", 0.0402, 0.3131, 0.5756], ["S", "8f", 0.1256, 0.0516, 0.0173], ["S", "8f", 0.1391, 0.2494, 0.3094], ["S", "8f", 0.172, 0.3988, 0.0269]], "relaxed_in": "r²SCAN", "starting_structure": "a guess, made by putting other elements into another crystal's structure, and relaxing or resizing it with learned potentials"}, "values": {"host_band_gap_eV": 3.04, "stable_charges": [1, -1], "transition_levels": [{"charges": "+1/-1", "above_valence_band_eV": 1.43, "below_conduction_band_eV": 1.61}], "formation_energy_with_fermi_level_at_valence_band_top_eV": {"+1": 0.17, "-1": 3.03}, "formation_energy_with_fermi_level_in_mid_gap_eV": 1.51, "growth_for_these_energies": {"favours_the_defect": "most", "chemical_potentials_from_elements_at_0_K_eV": {"F": -3.71, "S": -0.18}, "in_equilibrium_with": ["the phases into which the crystal would decompose, in its place", "solid Ag₃PS₄ from the Materials Project", "solid LaPS₄ from the Materials Project", "solid LaF₃ from the Materials Project", "solid Ag₂PS₃ from the Materials Project"]}}, "ground_state": {"method": "r²SCAN", "program": "our DFT code", "energy_above_hull_meV_per_atom": 12, "magnetic_order": "none"}, "notes_on_the_results": {"notes": ["Charges from +1 to −1 were calculated, in a supercell of 56 atoms whose images lie 9.5 Å apart. There, at one mean-value k-point, away from Γ, VASP relaxed 13 defect structures with PBEsol, and then, with r²SCAN, the best at each charge that the defect held. A relaxation stops, often at its first step in the second functional, once it is predicted to gain under 4 meV more in the first or 8 meV in the second, and that gain is counted. One that runs out of steps may have up to 50 meV left. The size correction (after Kumagai and Oba) uses a static permittivity of 7.1 to 12.4 by axis. Of three sites it is on the one that is lowest at a charge of +1, by 0.00 and 0.40 eV in PBEsol. Its other charges were started only there, and on another site its levels may differ. Of the four sites that S has, only three were calculated.", "Aligned by the mean electrostatic potential, HSE06's valence-band top lies 0.47 eV below r²SCAN's, and its conduction-band bottom 0.27 eV above r²SCAN's, whose gap is 2.30 eV with the supercell's settings. Unless it is said below, a deep level stays put while those edges move, so its depth changes by that edge's shift.", "The level (+1/−1) takes more than one electron at once (negative U), and there the charge 0 lies 0.20 eV higher with its hole self-trapped (and its self-interaction taken out).", "At a charge of +1, it has 1 P at 1.68 Å and 1 La at 2.67 Å, where S had 1 P at 2.04 Å, 1 Ag at 2.71 Å and 1 La at 2.92 Å (of which 1 Ag is now 3.37 Å away), and lies 0.6 Å off the site. At a charge of −1, it has 1 La at 2.15 Å and 1 Ag at 2.59 Å, where S had 1 P at 2.04 Å, 1 Ag at 2.71 Å and 1 La at 2.92 Å (of which 1 P is now 2.87 Å away), and lies 1.1 Å off the site.", "These energies put the crystal 12 meV per atom above its competing phases of other formulas, which is within the functional's error, so it is taken as level with them, which narrows the chemical potentials' range or fixes them.", "The following capture's numbers are only for information, and aren't settled, since one of its two states is never stable. At a charge of 0 the defect can capture an electron from the conduction-band bottom, which frees 1.81 eV. The atoms then move, by 5.0 amu^½ Å in mass-weighted distance, and give 0.84 eV to phonons, so the emission peaks at 0.97 eV. Of that relaxation, 0.15 eV is the correction for the cell's size, mostly for the ions' polarisation beyond it. The motion and its forces are only those within the cell. By the forces that set off that motion, the phonons' mean energy is 33 meV, and so the Huang–Rhys factor is 25. That makes the band 0.40 eV wide at half its height in the cold, and 0.52 eV at 300 K. The two states' parabolas cross 0.28 eV up, which is the classical barrier to capture without light. Any error in HSE06's gap passes into these energies. This capture is at the level (0/−1), 1.23 eV above the valence-band top and 1.81 eV below the conduction-band bottom. That isn't among the levels above, since the state at a charge of 0 misses being stable by 0.20 eV where it comes nearest. In that state the hole traps itself. 34% of its orbital is on one P, with 36% in all on three S nearby. The P's 3 bonds to S, of 2.10 to 2.16 Å, shorten by 0.07 Å. The P moves 0.29 Å relative to those neighbours.", "Much of the conduction-band bottom lies on La, whose 4f levels r²SCAN misplaces, so the defect's levels are less sure than usual.", "With the Fermi level at the valence-band top, the formation energy is 1.81 eV at a charge of 0. By these runs that charge is never stable.", "F₂ is taken as no richer than at 1000 K and 1 bar, and all else is at 0 K. With the Fermi level less than 0.01 eV below the conduction-band bottom its energy is below zero, so it would form until it had pushed the Fermi level back.", "Only the nearest neighbours are listed, so longer bonds may be left out. HSE06 often makes so wide a gap too narrow, by a few tenths of an eV or, in the widest, by over 2 eV, so levels may lie further from one edge or both than is given, and one just inside the true gap may be missed. The edges' error also passes into the formation energies of charged states, and of those with a shallow or localised carrier."], "on_the_method": {"known_error": "Twenty donors' levels were 0.15 eV from measured ones on average, but the seven deeper than 0.1 eV were 0.4 off and the worst 1.4; formation energies were 0.5 eV off for Schottky and Frenkel pairs, nearly all in halides, and a like calculation of neutral oxygen vacancies was 0.8 eV off."}}, "run_times": {"this_property": ["Our DFT code, r²SCAN single point (28 atoms, 16 k-points): 10 s on 4 vCPUs (AMD EPYC).", "Our DFT code, HSE06 single point with band energies (28 atoms, 16 k-points, bands at 4 k-points): 3.6 min on 32 vCPUs (Intel Xeon).", "Our DFT code, r²SCAN single point with band energies (28 atoms, 3×3×3 k-mesh, bands at 4 k-points): 15 s on 16 vCPUs (Intel Xeon).", "Our DFT code, r²SCAN DFPT Γ-point phonons, permittivity and Born charges with their ground state (28 atoms, 3×3×3 k-mesh, further k-points of its own for the field's response): 4.0 min on 16 vCPUs (Intel Xeon).", "pydefect, finite-size charge corrections, 16 runs: 2 to 3 s each on 4 vCPUs (AMD EPYC), summing to 39 s.", "Its runs, timed or not, include those on the perfect crystal, and any on an element, but not those behind its hull of competing phases."]}}